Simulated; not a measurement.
{"formula": "Na2TaPN4", "space_group": "I-4", "property": "relaxed structure and formation energy", "method": {"name": "r²SCAN", "program": "dft", "known_error": "On compounds other than oxides and halides in our tests, it missed measured formation enthalpies by 0.06 eV per atom and volumes by 1.6% on average. Its competing phases and elements may have used any of our builds. Put on one zero, their energies agreed within 0.13 meV per atom in nine of ten, but about one magnetic run in fifty ended in another state."}, "notes": ["A learned potential took the relaxation's first steps, and DFT finished it. No distortion of lower symmetry was looked for, except any that an order of spins or orbitals brings, so the crystal may be unstable against one.", "The values with spin–orbit coupling rest on a further run, with no atom moved. All the others leave it out.", "The hull is built from a list of measured and predicted phases of these elements, in the same method. Most of those were relaxed by a learned potential and then loosely by DFT, which in a few left the potential's cell as it was.", "In our tests the cohesive energies of 22 transition metals missed by 0.4 eV per atom on average, and a compound carries its elements' errors in proportion.", "A label such as Na1 counts that element's sites, in the structure's order.", "The formation energy is relative to bcc Na, bcc Ta, black P (measured enthalpies usually start from red P or else from white P, which lies higher) and N₂ molecules.", "Our list of phases has no other structure of this formula, so none was compared.", "The gap in r²SCAN is typically 20 to 30% too narrow, by our tests."], "values": {"formation_energy_eV_per_atom": -0.925, "energy_above_hull_meV_per_atom": 35, "cohesive_energy_eV_per_atom": 5.01, "band_gap_eV": 3.28, "gap_is_direct": false, "least_direct_gap_eV": 3.66, "density_g_per_cm3": 4.82, "volume_Å3_per_atom": 13.51, "magnetic_order": "none", "formation_energy_with_spin_orbit_eV_per_atom": -0.925, "band_gap_with_spin_orbit_eV": 3.23, "least_direct_gap_with_spin_orbit_eV": 3.62, "dimensions_of_bonding": 3, "is_polar": false, "nearest_neighbours_Å": {"P–N": 1.64, "Ta–N": 1.92, "Na–N": 2.47}, "neighbours": {"Na1": "4 N at 2.47 Å [NaN₄, with angles of 101 and 128°]", "Na2": "4 N at 2.55 Å [NaN₄, with angles of 98 and 137°]", "Ta": "4 N at 1.92 Å [TaN₄ tetrahedron]", "P": "4 N at 1.64 Å", "N": "1 P at 1.64 Å, 1 Ta at 1.92 Å (P–N–Ta 133°) and 2 Na at 2.47 and 2.55 Å"}, "shortest_distances_of_other_pairs_Å": {"Na–Na": 3.28, "Na–Ta": 3.28}, "lowest_mixture_of_other_formulas": [{"formula": "NaPN2", "space_group": "I-42d", "share_of_atoms": 0.5, "formation_energy_eV_per_atom": -0.804, "structure_is_from": "the Materials Project"}, {"formula": "NaTaN2", "space_group": "R-3m", "share_of_atoms": 0.5, "formation_energy_eV_per_atom": -1.116, "structure_is_from": "the Materials Project"}], "energy_above_that_mixture_meV_per_atom": 35}, "structure": {"cell": {"a": 5.195, "c": 8.01}, "sites": [["Na", "2a", 0, 0, 0], ["Na", "2c", 0, 0.5, 0.25], ["Ta", "2b", 0, 0, 0.5], ["P", "2d", 0, 0.5, 0.75], ["N", "8g", 0.1347, 0.2765, 0.634]], "relaxed_in": "r²SCAN", "before_relaxation": {"source": "a calculated one from the Open Quantum Materials Database", "space_group": "I-4", "cell": {"a": 5.176, "c": 7.976}, "sites": [["Na", "2a", 0, 0, 0], ["Na", "2c", 0, 0.5, 0.25], ["Ta", "2b", 0, 0, 0.5], ["P", "2d", 0, 0.5, 0.75], ["N", "8g", 0.142, 0.2778, 0.6339]]}}, "notes_on_the_results": {"notes": ["Through its 4 N, each Na shares corners with 4 Na (Na–N–Na 81°), 4 Ta and 4 P. Through its 4 N, Ta shares corners with 8 Na and 4 P. Through its 4 N, P shares corners with 8 Na and 4 Ta.", "No moments survive from a start with parallel spins.", "The band gap is indirect, from a point near k = (0.05, 0.52, 0) to the zone-boundary point k = (0, 0, 1). The least direct gap lies at a point near k = (0, 0, 0.25). Here k is in the reciprocal axes of the conventional cell."]}, "run_times": {"relaxation_and_ground_state": ["The learned potential PET-MAD, first guess at the structure, which DFT may not use (8 atoms): 11 s on 4 vCPUs (Intel Xeon).", "r²SCAN single point, 3 runs (8 atoms): from 11 s (4×4×4 k-mesh) to 21 s (5×5×5 k-mesh, spin-polarised) on 4 vCPUs (Intel Xeon), summing to 52 s.", "r²SCAN relaxation (8 atoms, 5×5×5 k-mesh, 5 steps): 12 s on 4 vCPUs (Intel Xeon).", "r²SCAN single point with band energies, 2 runs (8 atoms, 72 k-points): 7 s (bands at 80 k-points) and 16 s (bands at 42 k-points) on 4 vCPUs (Intel Xeon).", "r²SCAN+SOC single point with band energies (8 atoms, 4×4×4 k-mesh, bands at 11 k-points): 23 s on 4 vCPUs (Intel Xeon).", "Together these used 8.1 vCPU-minutes."]}}